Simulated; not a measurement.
{"step": "cyclo[C(CH3)(NCH3)N(CH3)Si]* → SiN(C(CH3)(NCH3))(CH3)*", "face": "Ir(111)", "about": "Part of a network of reactions for the thermal atomic layer deposition of Ir on itself. The slab was cut from the crystal at rev-vdW-DF2's lattice (a = 3.859 Å), and is 11.1 Å thick, with its lowest 67% of atoms held. In rev-vdW-DF2's tests of this slab with Cl, CO and an adatom, a finer k-mesh than the energies' moved an energy of adsorption by up to 0.02 eV (1.0%), a wider cell (where the site was the same) by 0.05 eV (2.3%), and more held layers by 0.06 eV (2.9%), where the percentages are of those energies' mean size.", "method": "Plane-wave PAW DFT in our DFT code. rev-vdW-DF2 made the structures and vibrations, from starts that learned potentials proposed, and r²SCAN+rVV10, optB88-vdW and RPBE are single points on those structures. optB88-vdW is close kin to rev-vdW-DF2, so their agreement shows little, and RPBE has no dispersion, so it binds large fragments too weakly. A star marks what is adsorbed. Each fragment is alone in its cell on a clean face, where a film that grows is crowded and rough. Energies are electronic, with no zero-point energy unless they say so. The slab is Ir96, with its lowest 64 atoms held, in a cell of 1.03 nm² by 30 Å, with a dipole correction. Its k-mesh is 2×2 shifted for structures and 3×3 shifted for energies, which are extrapolated from a Gaussian smearing of 0.2 eV. Each energy had a search for lower electronic states. rev-vdW-DF2's also tested for a magnet, and the other methods have spin only where it found one. Wavenumbers are with the slab held still, so by the reduced mass the stretch of a bond to one of its atoms is too low, by up to about half where that atom is much the lighter. Reactants and products are each at their lowest found, and apart, from runs that aren't among those timed here. Atoms count as bonded within 1.22 times the sum of their covalent radii plus 0.1 Å, and hollows of different stacking aren't told apart.", "search": "The learned potential PET-MAD began 18 scans and 40 guesses with the bonds half made, and refined the lowest, which it also tried at 24 other places. Another learned potential climbed from 32 copies of the lowest tops. DFT tried 2 of the lowest paths, and a lower one may exist. Moves between sites and conformers are taken to be faster than the step. One calculator jumped between all these structures, which is the likely cause of any warning on its trajectory's energy.", "known_errors": ["Against 15 barriers of small molecules on Ru, Rh, Ir and NiAl, derived from measurements (three are those of functionals that match molecular beams, one of them RPBE), the mean absolute error was 0.41 eV (46% of the mean size) in rev-vdW-DF2, 0.50 (55%) in r²SCAN+rVV10, 0.35 (39%) in optB88-vdW and 0.16 (18%) in RPBE. On average rev-vdW-DF2 put the 7 from the gas 0.56 eV (77%) too low, the 5 splittings on the surface 0.29 eV (31%) too low and the 3 recombinations 0.28 eV (22%) too high. In rev-vdW-DF2, 29 differences between them of over 0.2 eV (0.87 on average) were 58% off, and 86% had the right sign. So rev-vdW-DF2 missed our pass mark (0.2 eV and 25%, with differences under 50% off and 85% right in sign). RPBE met it. Trends between faces are barely tested. No measured case had a halogen, a precursor or a large ligand, or was on Mo or a silicide.", "A random 162 steps were searched again on PET-MAD alone, about three times as hard and from another seed. In rev-vdW-DF2 its top was over 0.1 eV lower (about 14% of a typical barrier) in 24, and that much higher in 11. Only 10 of the lower ones were converged saddles that lead to the products, and those were at most 0.5 eV lower.", "As a test of the program alone, VASP made r²SCAN+rVV10 single points on the same structures for 1099 steps of smaller fragments without spin. Its barriers differed from our DFT code's by a mean 0.004 eV (0.6% of their mean size), and by at most 0.03."], "outcome": "The top is a saddle that was converged on DFT's forces, with a negative curvature along its mode. DFT relaxations from its two sides gave the structures before and after it. Those could stop at 0.05 eV/Å, so either may be a shelf and no true minimum.", "top_above_the_reactants_eV": {"rev-vdW-DF2": 0.43, "r²SCAN+rVV10": 0.55, "optB88-vdW": 0.39, "RPBE": 0.52, "range": "0.16 eV, 34% of their mean size (0.16 eV without RPBE)"}, "reaction_energy_eV": {"rev-vdW-DF2": -0.18, "r²SCAN+rVV10": -0.17, "optB88-vdW": -0.28, "RPBE": -0.6, "range": "0.43 eV, 140% of their mean size (0.11 eV without RPBE)", "signs": "agree"}, "rates": {"about": "By transition-state theory, at kT/h over the highest in free energy of the top and the two sides, with no tunnelling, diffusion or count of equivalent paths. Where two fragments meet, a constant is per site, and is to be multiplied by both coverages. The adsorbate's atoms vibrate harmonically on a rigid slab, with imaginary modes and those under 50 cm⁻¹ raised to that, which understates the entropy of what is loosely bound.", "°C": [200, 300, 400], "forward": {"rev-vdW-DF2_zero_point_change_to_the_top_eV": -0.03, "rev-vdW-DF2_prefactor_over_the_top_at_300_°C_per_s": "3.8e+12", "log10_rate_constant_per_s": {"rev-vdW-DF2": [8.3, 9.0, 9.6], "r²SCAN+rVV10": [7.0, 8.0, 8.7], "optB88-vdW": [8.7, 9.4, 9.9], "RPBE": [7.4, 8.3, 8.9], "range": [1.7, 1.4, 1.2], "range_without_RPBE": [1.7, 1.4, 1.2]}}, "backward": {"rev-vdW-DF2_zero_point_change_to_the_top_eV": -0.08, "rev-vdW-DF2_prefactor_over_the_top_at_300_°C_per_s": "5.8e+11", "log10_rate_constant_per_s": {"rev-vdW-DF2": [6.1, 7.1, 7.8], "r²SCAN+rVV10": [5.0, 6.2, 7.0], "optB88-vdW": [5.4, 6.6, 7.4], "RPBE": [0.7, 2.6, 4.0], "range": [5.4, 4.5, 3.8], "range_without_RPBE": [1.1, 0.9, 0.8]}}}, "in_rev-vdW-DF2": {"apart": {"cyclo[C(CH3)(NCH3)N(CH3)Si]*": "N to 2 Ir; C to 1 Ir; Si to 3 Ir", "SiN(C(CH3)(NCH3))(CH3)*": "N to 1 Ir; Si to 3 Ir"}, "along_the_path": {"before": {"eV_against_the_top_on_the_structures_mesh": -0.31, "parting_C6–Si11_Å": 2.42, "bonded": "N to 2 Ir; C to 1 Ir; Si to 3 Ir"}, "top": {"eV_against_the_top_on_the_structures_mesh": 0.0, "parting_C6–Si11_Å": 2.76, "bonded": "N to 2 Ir; C to 1 Ir; Si to 3 Ir"}, "after": {"eV_against_the_top_on_the_structures_mesh": -0.48, "parting_C6–Si11_Å": 2.97, "bonded": "N to 2 Ir; C to 1 Ir; Si to 3 Ir; N to 1 Ir"}}, "at_the_top": {"bonds_to_the_slab_Å": {"N5–Ir(s)": [2.1, 2.22], "C6–Ir(s)": [2.12], "Si11–Ir(s)": [2.29, 2.31, 2.7]}, "own_bonds_Å": {"C1–N5": 1.48, "N5–C6": 1.5, "C6–C7": 1.53, "C6–N12": 1.48, "Si11–N12": 1.77, "N12–C13": 1.46}, "bader_charge_e": 0.64, "bader_charges_e": {"C1": 0.3, "N5": -0.88, "C6": 0.46, "C7": 0.02, "Si11": 1.59, "N12": -1.34, "C13": 0.34}, "work_function_eV": {"clean": 5.75, "with_it": 4.37}, "d_band_centre_of_the_bonded_atoms_when_clean_eV": -2.13, "largest_move_of_a_slab_atom_Å": 0.15, "wavenumbers_cm-1": "44i 78 116 158 188 208 227 247 261 276 298 303 311 339 356 449 495 594 715 728 799 991 1014 1037 1051 1068 1076 1100 1120 1171 1339 1372 1396 1402 1411 1416 1424 1431 1456 2904 2907 2915 2961 2969 2981 2993 3013 3019", "structure_Å": "C1 0.00 0.00 2.86; H2 0.96 -0.33 2.45; H3 0.18 0.86 3.53; H4 -0.43 -0.84 3.43; N5 -0.89 0.40 1.75; C6 -2.17 1.12 2.08; C7 -1.94 2.32 2.99; H8 -2.84 2.96 2.98; H9 -1.08 2.92 2.64; H10 -1.75 2.01 4.03; Si11 -4.77 0.24 1.74; N12 -3.25 0.29 2.66; C13 -3.01 -0.58 3.81; H14 -2.48 -0.05 4.61; H15 -3.98 -0.91 4.21; H16 -2.44 -1.48 3.52; Ir(s) -1.16 -0.85 0.09; Ir(s) 0.12 1.50 0.11; Ir(s) -2.62 1.58 0.07; Ir(s) -3.85 -0.93 -0.03; Ir(s) -5.35 1.65 0.03; Ir(s) -6.64 -0.82 0.11"}}, "run_times": ["a search for a fragment's poses with the learned potential PET-MAD (112 atoms): 1,389 s on 16 vCPUs (Intel Xeon).", "a search for a step's saddles with the learned potential PET-MAD (112 atoms): 1,419 s on 16 vCPUs (AMD EPYC).", "rev-vdW-DF2 search for a saddle and its ends in our DFT code, with the learned potential PET-MAD choosing the steps (112 atoms): 1,125 s on 16 vCPUs (AMD EPYC).", "rev-vdW-DF2 relaxation of a slab in our DFT code (96 atoms): 58 s on 16 vCPUs (AMD EPYC).", "rev-vdW-DF2 single point on a slab in our DFT code, with a search for lower electronic states, 3 runs (96 to 112 atoms): 37 to 534 s each on 16 vCPUs (AMD EPYC).", "r²SCAN+rVV10 single point on a slab in our DFT code, with a search for lower electronic states, 2 runs (96 to 112 atoms): 276 to 435 s each on 16 vCPUs (AMD EPYC).", "optB88-vdW single point on a slab in our DFT code, with a search for lower electronic states, 2 runs (96 to 112 atoms): 70 to 142 s each on 16 vCPUs (AMD EPYC, Intel Xeon).", "RPBE single point on a slab in our DFT code, with a search for lower electronic states, 2 runs (96 to 112 atoms): 52 to 76 s each on 16 vCPUs (AMD EPYC).", "searches for saddles and their ends with a learned potential, and not DFT (112 atoms): 36 s on one shared H100.", "rev-vdW-DF2 force constants of an adsorbate by finite differences in our DFT code, 3 runs (112 atoms): 1,018 to 2,471 s each on 16 vCPUs (AMD EPYC, Intel Xeon)."]}